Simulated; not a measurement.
{"formula": "Rb2NbI2Cl4", "space_group": "Fmmm", "property": "a calculation that gave no result", "of": {"calculation": "magnetocrystalline anisotropy", "settings": {"functional": "r2SCAN", "self-consistent": false}}, "method": {"name": "magnetocrystalline anisotropy, for the crystal as relaxed in r²SCAN+rVV10", "program": "dft"}, "notes": ["The remaining notes are on the crystal's structure and ground state.", "Without a U, the gap in r²SCAN+rVV10 of a compound with moments on an open d shell can be several times too narrow.", "r²SCAN+rVV10 can choose the wrong magnetic order, or give one to a crystal that really has none."], "structure": {"cell": {"a": 10.074, "b": 10.865, "c": 10.748}, "sites": [["Rb", "8f", 0.25, 0.25, 0.25], ["Nb", "4a", 0, 0, 0], ["I", "8i", 0, 0, 0.2632], ["Cl", "8g", 0.2354, 0, 0], ["Cl", "8h", 0, 0.2255, 0]], "relaxed_in": "r²SCAN+rVV10", "starting_structure": "a calculated one, made by putting other elements into a structure from the Materials Project or the Crystallography Open Database and relaxing it with the learned potential PET-OMat"}, "ground_state": {"method": "r²SCAN+rVV10", "program": "dft", "energy_above_hull_meV_per_atom": 17, "magnetic_order": "antiferromagnetic"}, "notes_on_the_results": {"notes": ["The anisotropy is not settled, since the spins' response to spin–orbit coupling could not be solved in second variation. Self-consistent runs, which don't need that response, weren't made."]}, "run_times": {"this_calculation": ["r²SCAN single point with force-theorem magnetic anisotropy, stopped by an error (18 atoms, 32 k-points, spin-polarised): 30 s on 16 vCPUs (AMD EPYC).", "r²SCAN single point (18 atoms, 32 k-points, spin-polarised): 84 s on 4 vCPUs (Intel Xeon).", "pymatgen, Ewald sums of magnetic dipoles: 1 s on 4 vCPUs (AMD EPYC).", "Together these used 14 vCPU-minutes."]}}